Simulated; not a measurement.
{"formula": "SrPr2Sc2O7", "space_group": "I4/mmm", "property": "effective masses", "method": {"name": "r²SCAN without spin–orbit coupling or phonons, as the bare bands' conductivity masses, averaged over each edge's carriers at 300 K", "program": "Our DFT code and BoltzTraP2 26.3.1", "known_error": "We have no test with 4f electrons in the core, and in our tests against HSE06 with spin–orbit coupling, r²SCAN's mean masses were 8% off for the electrons of 12 semiconductors and 13% off for the holes of nine, which were mostly too light."}, "notes": ["A carrier's mass is the harmonic mean over directions.", "The distance to the next band is the least at one k-point, among the states within 0.1 eV of the edge.", "Real 4f levels, which are left out, can lie within the gap, and then take the place of a band edge.", "Coordinates of k are in the reciprocal axes of the conventional cell.", "The remaining notes are on the crystal's structure and ground state.", "Pr is calculated as trivalent, with its 4f electrons held in the core, so their moment and levels are left out. Its PAW file is pslibrary's, regenerated with an added f projector that was set by agreement with VASP.", "Pr's filled 4f level can really lie above the anions' bands, and narrow the gap greatly.", "The gap in r²SCAN is usually too narrow, unless a real 4f level lies inside it."], "structure": {"cell": {"a": 4.035, "c": 20.705}, "sites": [["Sr", "2a", 0, 0, 0], ["Pr", "4e", 0, 0, 0.1823], ["Sc", "4e", 0, 0, 0.4016], ["O", "2b", 0, 0, 0.5], ["O", "4e", 0, 0, 0.293], ["O", "8g", 0, 0.5, 0.1084]], "relaxed_in": "r²SCAN", "starting_structure": "a calculated one from the Open Quantum Materials Database"}, "values": {"electron_mass_mₑ": 0.68, "electron_masses_by_direction_mₑ": {"in the ab plane": 0.65, "along c": 0.73}, "electron_density_of_states_mass_mₑ": 0.64, "effective_density_of_conduction_states_at_300_K_per_cm3": 1.3e+19, "conduction_bottom_at": "zone-boundary point k = (0, 0, 1)", "distance_to_the_next_conduction_band_eV": 0.22, "hole_mass_mₑ": 1.9, "hole_masses_by_direction_mₑ": {"in the ab plane": 2.6, "along c": 1.2}, "hole_density_of_states_mass_mₑ": 3.6, "effective_density_of_valence_states_at_300_K_per_cm3": 1.7e+20, "valence_top_at": "zone-boundary point k = (0.5, 0.5, 0)", "distance_to_the_next_valence_band_eV": 0.0}, "ground_state": {"method": "r²SCAN", "program": "our DFT code", "energy_above_hull_meV_per_atom": 49, "magnetic_order_without_4f_moments": "none"}, "run_times": {"this_property": ["Our DFT code, r²SCAN single point with band energies, 2 runs (12 atoms, 64 k-points, bands at 40 k-points): 16 to 18 s each on 4 vCPUs (AMD EPYC).", "Our DFT code, r²SCAN single point with band energies, 4 runs (12 atoms, 64 k-points): from 9 s (bands at 184 k-points) to 15 s (bands at 320 k-points) on 16 vCPUs (AMD EPYC), summing to 48 s.", "BoltzTraP2, band interpolation and Boltzmann transport (12 atoms, 8 bands, 406 irreducible k-points): 16 s on 4 vCPUs (AMD EPYC).", "Together these used 16 vCPU-minutes."]}}